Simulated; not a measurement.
{"formula": "Bi2SbAs", "space_group": "R-3m", "property": "relaxed structure and formation energy", "method": {"name": "r²SCAN+rVV10", "program": "dft"}, "notes": ["A learned potential took the relaxation's first steps, and DFT finished it. No distortion of lower symmetry was looked for, except any that an order of spins or orbitals brings, so the crystal may be unstable against one.", "The hull is built from a list of measured and predicted phases of these elements, in the same method. Most of those were relaxed by a learned potential and then loosely by DFT, which in a few left the potential's cell as it was.", "Without spin–orbit coupling, which lowers free atoms of Tl, Pb, Bi and Po, the cohesive energy is too high.", "Our list of phases has no other structure of this formula, so none was compared."], "caution": "Some of these results are doubtful; see the notes after them.", "structure": {"cell": {"a": 4.344, "c": 21.266}, "sites": [["Bi", "6c", 0, 0, 0.2447], ["Sb", "3a", 0, 0, 0], ["As", "3b", 0, 0, 0.5]], "relaxed_in": "r²SCAN+rVV10", "before_relaxation": {"source": "a calculated one from the Alexandria database", "space_group": "R-3m", "cell": {"a": 4.396, "c": 21.51}, "sites": [["Bi", "6c", 0, 0, 0.2445], ["Sb", "3a", 0, 0, 0], ["As", "3b", 0, 0, 0.5]]}}, "values": {"formation_energy_eV_per_atom": 0.037, "energy_above_hull_meV_per_atom": null, "cohesive_energy_eV_per_atom": 2.7, "band_gap_eV": 0.0, "states_at_fermi_level_per_eV_per_atom": null, "unenhanced_sommerfeld_coefficient_mJ_per_K2_per_mol_of_atoms": null, "density_g_per_cm3": 8.81, "volume_Å3_per_atom": 28.96, "magnetic_order": "none", "formation_energy_with_spin_orbit_eV_per_atom": 0.085, "band_gap_with_spin_orbit_eV": 0.0, "states_at_fermi_level_with_spin_orbit_per_eV_per_atom": null, "dimensions_of_bonding": 3, "is_polar": false, "nearest_neighbours_Å": {"Bi–As": 3.01, "Bi–Sb": 3.14}, "neighbours": {"Bi": "3 As at 3.01 Å and 3 Sb at 3.14 Å", "Sb": "6 Bi at 3.14 Å [octahedron]", "As": "6 Bi at 3.01 Å [AsBi₆ octahedron]"}, "lowest_mixture_of_other_formulas": null, "energy_above_that_mixture_meV_per_atom": null}, "notes_on_the_results": {"notes": ["The values with spin–orbit coupling rest on a further run, with no atom moved. All the others leave it out. In our tests on four compounds of Pb, formation energies lay 0.12 eV per atom below measured enthalpies on average without the coupling, and 0.03 below with it. Its states at the Fermi level have no value with spin–orbit coupling, since the further runs, on their own k-points, don't agree well enough with the ground state.", "Through its 3 As, Bi shares edges with 3 Bi, and corners with 9 Bi (Bi–As–Bi 92 to 180°). That count leaves out Sb.", "The formation energy is relative to rhombohedral Bi, rhombohedral Sb and grey As.", "No lower state came from starting with parallel or opposed spins.", "It has no gap, as the valence and conduction bands overlap, by at least 0.19 eV.", "With spin–orbit coupling it has no gap, as the valence and conduction bands overlap by at least 0.02 eV. Without it there is none, as they overlap by at least 0.19 eV. The two overlaps come from different k-points, so a change in them needn't all be the coupling's.", "Its bands, in r²SCAN+rVV10, touch or overlap only slightly, and that functional can close a real gap.", "No value is given for the states at the Fermi level or the Sommerfeld coefficient, since the k-mesh may be too coarse for them."], "on_the_method": {"known_error": "On compounds with a large volume per atom in our tests, it missed measured formation enthalpies by 0.06 eV per atom and volumes by 1.7% on average. Its competing phases and elements may have used any of our builds. Put on one zero, their energies agreed within 0.13 meV per atom in nine of ten, but about one magnetic run in fifty ended in another state."}}, "run_times": {"relaxation_and_ground_state": ["The learned potential PET-MAD, first guess at the structure, which DFT may not use (4 atoms): 13 s on 4 vCPUs (AMD EPYC).", "r²SCAN+rVV10 single point, 5 runs: from 5 s (4 atoms, 256 k-points, light settings) to 10 s (8 atoms, 128 k-points, spin-polarised, light settings) on 4 vCPUs (Intel Xeon), summing to 37 s.", "r²SCAN+rVV10 single point, 2 runs (8 atoms, 128 k-points, spin-polarised, light settings): 7 to 8 s each on 16 vCPUs (AMD EPYC).", "r²SCAN+rVV10 relaxation (4 atoms, 392 k-points, 4 steps): 10 s on 4 vCPUs (Intel Xeon).", "r²SCAN+rVV10 relaxation (4 atoms, 2,048 k-points, 4 steps): 12 s on 16 vCPUs (AMD EPYC).", "r²SCAN+rVV10 single point with band energies, 3 runs (4 atoms, 500 k-points): from 9 s (bands at 78 k-points) to 15 s (bands at 81 k-points) on 4 vCPUs (Intel Xeon), summing to 36 s.", "r²SCAN+rVV10 single point with band energies (4 atoms, 500 k-points, bands at 664 k-points): 8 s on 16 vCPUs (AMD EPYC).", "r²SCAN+rVV10 single point with density of states (4 atoms, 1,323 k-points): 15 s on 4 vCPUs (Intel Xeon).", "r²SCAN+rVV10+SOC single point with density of states (4 atoms, 1,323 k-points): 13 s on 16 vCPUs (AMD EPYC).", "r²SCAN+rVV10+SOC single point with band energies (4 atoms, 1,323 k-points, bands at 11 k-points): 10 s on 16 vCPUs (AMD EPYC).", "Together these used 23 vCPU-minutes."]}}